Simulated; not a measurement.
{"formula": "Zr5Ir3", "space_group": "P6_3/mcm", "property": "phonon-limited electrical resistivity", "method": {"name": "Harmonic phonons and their coupling to the electrons by linear response in r²SCAN, without spin–orbit coupling, and then the Boltzmann equation, whose result our own script scales to the converged plasma energy", "program": "dft", "known_error": "In our tests it gave 0.35 to 1.6 times the measured resistivities of 37 compounds, and typically 0.85 times."}, "notes": ["The mesh of phonons stands for a supercell 11 Å wide. The electrons' smearing of 0.4 eV, with which the phonons were calculated, can hide a weak charge-density wave. For the sums over the Fermi surface, the phonons and their coupling were interpolated onto a much denser mesh.", "The resistivity that is given without an axis is the inverse of the conductivity's mean over directions, the mean free path is a mean too, and the plasma energy a root mean square.", "Spin–orbit coupling is left out, which may matter with Ir.", "In our tests on 20 superconductors, λ in r²SCAN was typically 1.5 times the value inferred from experiment.", "The remaining notes are on the crystal's structure and ground state.", "A real form can lie above another if it is made at high pressure or temperature. DFT can also misrank two forms, as r²SCAN puts rutile above anatase, and hcp Co above bcc."], "caution": "Some of these results are doubtful; see the notes after them.", "structure": {"cell": {"a": 8.039, "c": 5.52}, "sites": [["Zr", "4d", "1/3", "2/3", 0], ["Zr", "6g", 0.2427, 0, 0.25], ["Ir", "6g", 0.6024, 0, 0.25]], "relaxed_in": "r²SCAN", "starting_structure": "a calculated one from the Materials Project"}, "values": {"resistivity_300K_microohm_cm": 120, "resistivity_by_axis_300K_microohm_cm": {"a": 210, "c": 62}, "resistivity_rise_300K_percent_per_K": 0.35, "resistivity_77K_microohm_cm": 22, "resistivity_of_8nm_wire_along_best_of_three_axes_300K_microohm_cm": 68, "current_weighted_mean_free_path_300K_nm": 1.8, "drude_lifetime_300K_fs": 5.7, "electronic_thermal_conductivity_by_wiedemann_franz_300K_W_per_m_K": 6.3, "plasma_energy_eV": 2.7, "plasma_energy_by_axis_eV": {"a": 2.0, "c": 3.8}, "root_mean_square_fermi_speed_1e6_m_per_s": 0.26, "states_of_both_spins_at_fermi_level_per_eV_per_atom": 0.83, "electron_phonon_coupling_lambda": 0.73, "transport_electron_phonon_coupling": 0.82, "phonon_energy_below_which_half_of_the_transport_coupling_lies_meV": 13, "phonon_energy_below_which_half_of_the_resistivity_at_77K_lies_meV": 11}, "ground_state": {"method": "r²SCAN", "program": "dft", "energy_above_hull_meV_per_atom": 10, "magnetic_order": "none"}, "notes_on_the_results": {"notes": ["In μΩ cm, the resistivity is 1207 times the transport coupling, λ_tr, over the square of the plasma energy in eV, times 0.97 for how fully 300 K excites the phonons, and times 0.89 for the rest: the current favours the states that scatter least, and the bands change within kT of the Fermi level. The rise with temperature and the value at 77 K are by Ziman's formula, which at 77 K lay 10 to 80% above the full Boltzmann equation in our tests.", "The mean free path is so short that a real crystal's resistivity would begin to saturate, below the value given. The wire is a square one along c, the best of three directions at right angles, whose walls scatter every electron diffusely. Wires in other directions may differ: in our two tests on cubic metals, they gave up to 7% more in NiAl, and about twice as much in ReO₃.", "The mean free path isn't scaled to the converged plasma energy, and its convergence with the mesh for the Fermi surface wasn't checked. With an eighth of the points on the mesh for the Fermi surface, the resistivity comes out 4% lower, and changes by up to 6% along single directions, and the wire's differs by 5%. That is usually mostly the coarser mesh's own error, and no error bar. The full mesh's density of states is within 3% of the converged one. The phonons' own mesh wasn't refined.", "The remaining notes are on the crystal's structure and ground state.", "The crystal lies 10 meV per atom above another structure of this formula, one from the Materials Project in space group P6_122."]}, "run_times": {"this_property": ["r²SCAN single point, 2 runs (16 atoms): 13 s (36 k-points) and 37 s (324 k-points) on 4 vCPUs (Intel Xeon).", "r²SCAN relaxation (16 atoms, 175 k-points, 2 steps): 8 s on 16 vCPUs (AMD EPYC).", "r²SCAN DFPT electron–phonon coupling with its ground state, Boltzmann resistivity and Eliashberg equations (16 atoms, 6×6×6 k-mesh, 2×2×2 q-mesh, 16×16×16 fine k- and q-mesh): 22 min on 60 vCPUs (Intel Xeon).", "Together these used 22 vCPU-hours."]}}